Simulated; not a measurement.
{"formula": "Nb3Ru3Ge2Si", "space_group": "P31m", "property": "relaxed structure and formation energy", "method": {"name": "r²SCAN", "program": "dft", "known_error": "On alloys and other crystals with few anions or none in our tests, it missed measured formation enthalpies by 0.05 eV per atom and volumes by 1.5% on average. Its competing phases and elements may have used any of our builds. Put on one zero, their energies agreed within 0.13 meV per atom in nine of ten, but about one magnetic run in fifty ended in another state."}, "notes": ["A learned potential took the relaxation's first steps, and DFT finished it. No distortion of lower symmetry was looked for, except any that an order of spins or orbitals brings, so the crystal may be unstable against one.", "The hull is built from a list of measured and predicted phases of these elements, in the same method. Most of those were relaxed by a learned potential and then loosely by DFT, which in a few left the potential's cell as it was.", "In our tests the cohesive energies of 22 transition metals missed by 0.4 eV per atom on average, and a compound carries its elements' errors in proportion.", "The states at the Fermi level are averaged over about 0.1 eV.", "Our list of phases has no other structure of this formula, so none was compared."], "values": {"formation_energy_eV_per_atom": -0.56, "energy_above_hull_meV_per_atom": 0, "cohesive_energy_eV_per_atom": 6.18, "band_gap_eV": 0.0, "states_at_fermi_level_per_eV_per_atom": 0.62, "unenhanced_sommerfeld_coefficient_mJ_per_K2_per_mol_of_atoms": 1.45, "density_g_per_cm3": 9.19, "volume_Å3_per_atom": 15.16, "magnetic_order": "none", "dimensions_of_bonding": 3, "is_polar": true, "nearest_neighbours_Å": {"Ru–Si": 2.44, "Ru–Ge": 2.52, "Nb–Si": 2.69}, "neighbours": {"Nb": "1 Si at 2.69 Å, 4 Ge (2 at 2.70 and 2 at 2.71 Å), 6 Ru at 2.79 to 3.12 Å and 4 Nb at 3.39 Å", "Ru": "2 Si at 2.44 and 2.45 Å, 2 Ge at 2.52 Å, 2 Ru at 2.72 Å and 6 Nb at 2.79 to 3.12 Å", "Ge": "3 Ru at 2.52 Å and 6 Nb (3 at 2.70 and 3 at 2.71 Å)", "Si": "6 Ru (3 at 2.44 and 3 at 2.45 Å) and 3 Nb at 2.69 Å"}, "shortest_distances_of_other_pairs_Å": {"Ge–Ge": 3.74, "Si–Si": 3.74}, "lowest_mixture_of_other_formulas": [{"formula": "NbRuGe", "space_group": "Ima2", "share_of_atoms": 0.667, "formation_energy_eV_per_atom": -0.472, "structure_is_by_analogy": true}, {"formula": "NbRuSi", "space_group": "Pnma", "share_of_atoms": 0.333, "formation_energy_eV_per_atom": -0.732, "structure_is_by_analogy": true}], "energy_above_that_mixture_meV_per_atom": -1}, "structure": {"cell": {"a": 6.494, "c": 3.737}, "sites": [["Nb", "3c", 0.4137, 0, 0], ["Ru", "3c", 0.7579, 0, 0.4468], ["Ge", "2b", "1/3", "2/3", 0.5026], ["Si", "1a", 0, 0, 0.9448]], "relaxed_in": "r²SCAN", "before_relaxation": {"source": "a guess, made by putting other elements into another crystal's structure, and relaxing or resizing it with learned potentials", "space_group": "P31m", "cell": {"a": 6.517, "c": 3.707}, "sites": [["Nb", "3c", 0.4103, 0, 0], ["Ru", "3c", 0.7586, 0, 0.4386], ["Ge", "2b", "1/3", "2/3", 0.503], ["Si", "1a", 0, 0, 0.9391]]}}, "notes_on_the_results": {"notes": ["The formation energy is relative to bcc Nb, hcp Ru, diamond Ge and diamond Si.", "The relaxed crystal is itself among the listed phases, one built by analogy with a form of Sc₃Ru₃Ge₂Si.", "No lower state came from starting with parallel or opposed spins."]}, "run_times": {"relaxation_and_ground_state": ["The learned potential PET-MAD, first guess at the structure, which DFT may not use (9 atoms): 10 s on 4 vCPUs (AMD EPYC).", "r²SCAN single point, 7 runs (9 atoms): from 10 s (300 k-points, light settings) to 23 s (832 k-points) on 4 vCPUs (AMD EPYC), summing to 1.8 min.", "r²SCAN single point, 5 runs (spin-polarised, light settings): from 13 s (9 atoms, 300 k-points) to 35 s (18 atoms, 180 k-points) on 16 vCPUs (AMD EPYC), summing to 1.9 min.", "r²SCAN relaxation (9 atoms, 360 k-points, 6 steps): 13 s on 16 vCPUs (AMD EPYC).", "r²SCAN single point with band energies (9 atoms, 396 k-points, bands at 204 k-points): 11 s on 16 vCPUs (AMD EPYC).", "Together these used 45 vCPU-minutes."]}}